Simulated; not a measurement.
{"formula": "AlTe", "space_group": "P-3m1", "property": "effective masses", "method": {"name": "r²SCAN+rVV10 without spin–orbit coupling or phonons, as the bare bands' conductivity masses, averaged over each edge's carriers at 300 K", "program": "The DFT code and BoltzTraP2 26.3.1", "known_error": "In our tests against HSE06 with spin–orbit coupling, r²SCAN's mean masses were 8% off for the electrons of 12 semiconductors and 13% off for the holes of nine, which were mostly too light."}, "notes": ["A carrier's mass is the harmonic mean over directions.", "The distance to the next band is the least at one k-point, among the states within 0.1 eV of the edge.", "Spin–orbit coupling on its heavy atoms can change the masses markedly.", "The remaining notes are on the crystal's structure and ground state.", "Without spin–orbit coupling, a narrow gap in r²SCAN+rVV10 of a compound of Sb, Te, Hg or Tl can be too wide as well as too narrow."], "values": {"electron_mass_mₑ": 0.41, "electron_masses_by_direction_mₑ": {"in the ab plane": 0.53, "along c": 0.28}, "electron_density_of_states_mass_mₑ": 1.2, "effective_density_of_conduction_states_at_300_K_per_cm3": 3.3e+19, "conduction_bottom_at": "L", "distance_to_the_next_conduction_band_eV": 0.61, "hole_mass_mₑ": 0.4, "hole_masses_by_direction_mₑ": {"in the ab plane": 1.4, "along c": 0.17}, "hole_density_of_states_mass_mₑ": 0.67, "effective_density_of_valence_states_at_300_K_per_cm3": 1.4e+19, "valence_top_at": "A", "distance_to_the_next_valence_band_eV": 1.27}, "structure": {"cell": {"a": 4.101, "c": 8.633}, "sites": [["Al", "2c", 0, 0, 0.1476], ["Te", "2d", "1/3", "2/3", 0.2928]], "relaxed_in": "r²SCAN+rVV10", "starting_structure": "a calculated one from the Alexandria database"}, "ground_state": {"method": "r²SCAN+rVV10", "program": "dft", "energy_above_hull_meV_per_atom": 6, "magnetic_order": "none"}, "notes_on_the_results": {"notes": ["The remaining notes are on the crystal's structure and ground state.", "The crystal's relaxation began in space group C2/m with 4 atoms in the primitive cell, and ended within 0.03 Å of the higher symmetry of space group P-3m1."]}, "run_times": {"this_property": ["r²SCAN+rVV10 single point with band energies, 3 runs (4 atoms, 72 k-points): from 7 s (bands at 116 k-points) to 9 s (bands at 261 k-points) on 4 vCPUs (AMD EPYC), summing to 25 s.", "r²SCAN+rVV10 single point with band energies, 2 runs (4 atoms, 72 k-points, bands at 320 k-points): 5 s each on 16 vCPUs (AMD EPYC).", "BoltzTraP2, band interpolation and Boltzmann transport (4 atoms, 2 bands, 635 irreducible k-points): 9 s on 4 vCPUs (AMD EPYC).", "Together these used 4.9 vCPU-minutes."]}}